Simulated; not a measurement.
{"material": "amorphous SiO₂/largely crystalline HfO₂ with an oxide layer of 75% Ho and 25% Nb", "family": "dipole layers between amorphous silica and largely crystalline hafnia", "design": {"dopant": "Nb", "codopant": "Ho", "share": 75}, "added_cations_1e14_per_cm2": {"Ho": 5.44, "Nb": 1.81}, "method": "Learned potentials made this structure. NEP89 quenched the two films, and PET-MAD relaxed them, and then, with every mass set to 25 u, melted the middle of the stack at 5000 K, held it at 3200 K for 4.5 ps, cooled it to 1400 K in 9 ps and then to 100 K, and relaxed it. r²SCAN in our DFT code at 500 eV (PAW, Γ point, dipole correction) then relaxed it for up to 12 steps, towards 0.12 eV/Å. Atoms tagged 0 stayed where the potentials put them, and those tagged 2 moved as one body. The undoped stacks' and crystalline oxides' values were calculated beforehand in our DFT code, with the same PAW files. A threshold shift is the vacuum step of a blank, which is the same stack with a layer of HfO₂, less this stack's. The learned potential is poor for open 4f shells, so it melted Y in place of Ho, and only the DFT relaxation tells the two apart. There Ho is trivalent, with its 4f electrons held in the core, so their levels are left out of the gap.", "check_against_measurements": "This method missed its check: for six elements, differences between mean shifts were 0.32 V off, where 0.25 was allowed and predicting no change gives 0.44. That supports a large change's direction, and not its size. The other quantities are unchecked. No measured shift was compared for Ho. No measured shift was compared for Nb.", "limits": "There is no silicon channel, gate metal or fixed charge, and the layer was put at the interface by hand. The potentials have no explicit long-range electrostatics. PET-MAD's energies favour large dipoles more than r²SCAN's do, so it probably exaggerates differences between layers. The slab's free faces can set its gap. The melt's height is fixed by an assumed volume for each oxide, which the added thickness mostly repeats.", "note": "This is one small glass. Its step scatters from glass to glass by 0.6 to 1.2 V, depending on the layer, so only the mean of many is a prediction. A state's shares are as our DFT code divides it among the atoms, and another division would give other shares.", "caution": "Some of these results are doubtful; see the notes after them.", "zero_of_the_shifts": "The blank only adds HfO₂ to HfO₂, which should shift nothing, yet its vacuum step lies 0.26 ± 0.05 V from that of the stack with no layer, for an unknown cause. So the zero of these shifts is unsure by about that much, and those from the blank were mostly more negative than the measured ones.", "threshold_shift_of_all_cells_V": {"mean": -0.393, "standard_error": 0.077, "cells": 127, "mean_from_the_stack_with_no_layer": -0.137}, "r2SCAN": {"vacuum_step_hafnia_less_silica_eV": -1.438, "slab_gap_eV": 3.935, "highest_filled_state_shares": {"O": 0.96, "Si": 0.0, "Hf": 0.03, "Ho": 0.01, "Nb": 0.0}, "lowest_empty_state_shares": {"O": 0.35, "Si": 0.01, "Hf": 0.07, "Ho": 0.04, "Nb": 0.52}, "threshold_shift_V": -0.155, "largest_force_left_eV_per_angstrom": 0.113, "dopants": {"Ho": {"effective_coordination_number": 5.65, "oxygen_bond_angstrom": 2.266, "share_of_its_oxygens_on_Si": 0.33, "share_of_its_oxygens_on_Hf": 0.77}, "Nb": {"effective_coordination_number": 4.48, "oxygen_bond_angstrom": 1.92, "share_of_its_oxygens_on_Si": 0.2, "share_of_its_oxygens_on_Hf": 0.7}}, "Si_O_Si_bridges": 42, "oxygens_on_one_Si": 12, "O_O_bonds": 0}, "structure_from_the_learned_potentials": {"cell_angstrom": [10.5, 10.5, 29.0], "elements": "O O O Si O Si O Si O O O Si Si O Si O Si O O Si O O O Si Si O O O Si Si O Si O Si O Si O Si O Si O O Si O Si O O O O Si O O O O O O O O O O Si O Si O Si O O O O O Si O O O O O Hf O Hf Hf Hf Hf O O O O Hf O O Hf O O Hf O O Hf O O Hf O O O Hf O O O O Hf O Hf Hf O O O Hf O Hf O Hf O Hf O O Hf O O O O O O O O O O Hf Hf O Hf O Hf O O Hf O O O Ho O Nb O Ho Ho Ho O O Ho Ho O O O Nb O O O O O", "tags": "0001011001011100000101101101110001101010100110110100101011000011010100011111211122112121222222122211211121212212221112121112222121121121221221121111111111111111111111", "positions_angstrom": [[5.747, 2.725, 7.48], [1.735, 3.892, 5.511], [0.318, 4.396, 7.658], [6.141, 3.207, 8.983], [6.294, 5.914, 7.34], [3.574, 3.523, 10.571], [0.697, 1.447, 13.744], [0.259, 4.372, 6.03], [9.318, 0.576, 5.249], [6.924, 7.976, 11.834], [5.131, 6.697, 5.244], [9.583, 9.642, 10.47], [0.989, 4.793, 9.122], [5.957, 2.162, 12.724], [8.843, 1.992, 5.91], [10.344, 5.91, 5.627], [7.461, 5.685, 8.442], [9.013, 8.357, 5.889], [1.593, 8.544, 7.613], [6.648, 9.158, 10.722], [6.5, 4.325, 5.289], [5.519, 8.789, 9.65], [9.592, 9.432, 12.057], [5.953, 2.95, 5.891], [1.474, 7.966, 9.112], [3.384, 4.194, 12.048], [3.918, 0.04, 8.476], [10.366, 4.695, 10.313], [6.701, 7.688, 16.339], [4.15, 8.932, 8.834], [9.634, 3.344, 5.42], [9.035, 6.769, 6.091], [1.346, 0.962, 8.282], [10.058, 2.652, 13.899], [4.031, 1.938, 10.872], [6.416, 5.857, 5.71], [0.185, 8.551, 9.888], [2.049, 9.017, 6.131], [6.474, 1.988, 9.998], [10.226, 0.905, 8.312], [7.323, 6.436, 9.846], [4.352, 7.884, 7.583], [3.193, 3.701, 6.239], [1.439, 6.349, 9.061], [7.382, 6.449, 11.46], [0.735, 9.336, 5.273], [2.898, 8.432, 9.764], [6.549, 5.347, 12.183], [9.304, 1.963, 7.478], [5.592, 1.513, 11.307], [8.743, 6.346, 7.664], [9.842, 10.011, 7.586], [8.973, 6.197, 11.986], [4.4, 3.028, 5.326], [8.047, 9.384, 9.955], [3.531, 5.275, 6.72], [4.887, 4.037, 9.676], [0.777, 5.642, 12.797], [7.236, 1.981, 5.574], [2.794, 10.474, 6.238], [9.833, 9.723, 5.986], [7.792, 6.409, 5.136], [10.105, 4.95, 11.887], [9.699, 3.5, 12.54], [3.943, 6.858, 6.346], [9.894, 0.654, 9.888], [7.516, 4.09, 8.759], [7.541, 8.366, 15.142], [2.828, 7.73, 5.533], [3.059, 2.506, 7.361], [2.815, 0.906, 7.591], [6.052, 10.433, 11.57], [2.769, 7.802, 17.688], [6.06, 3.492, 15.371], [0.302, 3.743, 14.861], [2.427, 2.839, 20.145], [0.44, 5.656, 23.434], [8.709, 4.333, 16.44], [6.797, 4.445, 17.145], [0.361, 2.112, 19.558], [2.191, 8.32, 22.329], [7.438, 5.657, 23.434], [0.192, 0.028, 16.695], [3.843, 5.685, 14.35], [7.44, 6.909, 21.85], [7.179, 2.559, 17.835], [9.189, 8.32, 22.332], [5.497, 2.84, 20.199], [7.437, 4.185, 22.046], [5.686, 3.069, 22.336], [0.438, 9.435, 22.046], [9.187, 4.509, 23.861], [7.44, 0.404, 23.44], [7.437, 1.658, 21.858], [5.562, 0.755, 15.66], [0.439, 0.403, 23.44], [5.694, 9.757, 23.861], [2.189, 4.506, 23.864], [2.244, 4.626, 14.015], [4.295, 1.522, 17.869], [7.442, 9.438, 22.043], [7.713, 7.815, 17.682], [7.38, 7.029, 19.658], [10.466, 5.736, 18.24], [5.684, 1.701, 23.812], [6.246, 0.346, 19.385], [2.187, 6.949, 23.802], [0.629, 7.057, 19.655], [5.689, 6.952, 23.804], [3.938, 5.656, 23.432], [4.495, 2.482, 16.041], [3.935, 4.183, 22.044], [9.187, 9.755, 23.864], [9.19, 1.699, 23.812], [1.903, 9.632, 17.848], [0.206, 8.473, 18.119], [5.666, 10.394, 17.528], [2.186, 1.696, 23.815], [9.276, 8.916, 16.675], [5.686, 4.511, 23.858], [3.808, 1.112, 19.771], [4.813, 6.252, 18.624], [0.333, 2.978, 17.825], [2.187, 3.066, 22.339], [0.438, 6.908, 21.849], [3.939, 6.909, 21.848], [2.191, 9.754, 23.859], [7.302, 5.242, 18.924], [9.191, 6.95, 23.806], [9.225, 0.996, 18.954], [2.012, 8.46, 20.219], [0.439, 1.656, 21.857], [2.381, 5.963, 19.736], [5.756, 8.099, 20.232], [9.187, 3.068, 22.338], [3.821, 7.673, 19.54], [3.936, 1.657, 21.857], [5.692, 8.32, 22.33], [9.183, 7.703, 20.195], [3.941, 0.404, 23.439], [3.943, 9.436, 22.045], [9.172, 3.06, 20.308], [7.48, 1.895, 19.72], [0.439, 4.183, 22.047], [1.485, 8.892, 13.886], [9.919, 6.946, 15.734], [3.923, 4.418, 19.491], [1.801, 5.392, 15.94], [1.056, 10.389, 14.818], [9.67, 9.582, 14.741], [5.336, 4.18, 13.378], [3.873, 6.312, 16.506], [10.106, 7.837, 13.408], [2.538, 10.376, 16.011], [3.957, 9.728, 18.821], [9.146, 1.961, 16.898], [7.35, 0.168, 14.489], [7.808, 10.435, 16.721], [8.792, 1.888, 14.584], [2.235, 3.854, 9.656], [10.424, 5.261, 16.494], [5.366, 8.522, 16.732], [4.496, 4.127, 17.302], [1.835, 0.593, 19.254], [3.266, 2.996, 14.609], [6.232, 6.172, 16.109]]}, "structure_after_r2SCAN": {"cell_angstrom": [10.5, 10.5, 29.0], "elements": "O O O Si O Si O Si O O O Si Si O Si O Si O O Si O O O Si Si O O O Si Si O Si O Si O Si O Si O Si O O Si O Si O O O O Si O O O O O O O O O O Si O Si O Si O O O O O Si O O O O O Hf O Hf Hf Hf Hf O O O O Hf O O Hf O O Hf O O Hf O O Hf O O O Hf O O O O Hf O Hf Hf O O O Hf O Hf O Hf O Hf O O Hf O O O O O O O O O O Hf Hf O Hf O Hf O O Hf O O O Ho O Nb O Ho Ho Ho O O Ho Ho O O O Nb O O O O O", "tags": "0001011001011100000101101101110001101010100110110100101011000011010100011111211122112121222222122211211121212212221112121112222121121121221221121111111111111111111111", "positions_angstrom": [[5.747, 2.725, 7.48], [1.735, 3.892, 5.511], [0.318, 4.396, 7.658], [6.13, 3.232, 8.967], [6.294, 5.914, 7.34], [3.522, 3.576, 10.472], [0.541, 1.714, 13.416], [0.259, 4.372, 6.03], [9.318, 0.576, 5.249], [6.836, 8.056, 11.806], [5.131, 6.697, 5.244], [9.536, 9.678, 10.424], [0.979, 4.854, 9.073], [5.863, 2.258, 12.702], [8.843, 1.992, 5.91], [10.344, 5.91, 5.627], [7.461, 5.685, 8.442], [9.013, 8.357, 5.889], [1.593, 8.544, 7.613], [6.61, 9.247, 10.718], [6.5, 4.325, 5.289], [5.477, 8.855, 9.67], [9.516, 9.517, 11.994], [5.953, 2.95, 5.891], [1.46, 7.994, 9.116], [3.315, 4.328, 11.887], [3.918, 0.04, 8.476], [10.295, 4.857, 10.182], [6.472, 8.201, 16.005], [4.126, 8.938, 8.83], [9.634, 3.344, 5.42], [9.035, 6.769, 6.091], [1.346, 0.962, 8.282], [9.915, 2.888, 13.658], [3.977, 1.999, 10.827], [6.416, 5.857, 5.71], [0.145, 8.564, 9.865], [2.049, 9.017, 6.131], [6.442, 2.021, 9.995], [10.226, 0.905, 8.312], [7.275, 6.511, 9.788], [4.352, 7.884, 7.583], [3.193, 3.701, 6.239], [1.496, 6.382, 9.021], [7.357, 6.572, 11.397], [0.735, 9.336, 5.273], [2.873, 8.471, 9.774], [6.599, 5.397, 12.084], [9.304, 1.963, 7.478], [5.523, 1.588, 11.276], [8.743, 6.346, 7.664], [9.842, 10.011, 7.586], [8.953, 6.432, 11.866], [4.4, 3.028, 5.326], [7.99, 9.458, 9.912], [3.531, 5.275, 6.72], [4.864, 4.069, 9.614], [0.74, 5.84, 12.59], [7.236, 1.981, 5.574], [2.794, 10.474, 6.238], [9.833, 9.723, 5.986], [7.792, 6.409, 5.136], [10.026, 5.17, 11.731], [9.533, 3.752, 12.336], [3.943, 6.858, 6.346], [9.882, 0.685, 9.875], [7.516, 4.09, 8.759], [7.301, 8.958, 14.852], [2.828, 7.73, 5.533], [3.059, 2.506, 7.361], [2.815, 0.906, 7.591], [6.031, 10.529, 11.598], [2.532, 8.278, 17.36], [5.891, 3.892, 15.109], [0.135, 3.954, 14.663], [2.158, 3.406, 19.789], [0.177, 6.261, 23.07], [8.492, 4.721, 16.122], [6.619, 4.964, 16.818], [0.088, 2.678, 19.224], [1.928, 8.925, 21.965], [7.176, 6.262, 23.07], [-0.041, 0.588, 16.396], [3.72, 5.928, 14.11], [7.177, 7.514, 21.486], [6.916, 3.06, 17.491], [8.926, 8.925, 21.968], [5.28, 3.457, 19.864], [7.174, 4.79, 21.682], [5.423, 3.674, 21.972], [0.175, 10.04, 21.682], [8.924, 5.114, 23.497], [7.177, 1.009, 23.076], [7.174, 2.263, 21.494], [5.271, 1.193, 15.446], [0.176, 1.008, 23.076], [5.431, 10.362, 23.497], [1.926, 5.112, 23.499], [2.103, 4.871, 13.874], [4.051, 2.052, 17.645], [7.179, 10.043, 21.679], [7.476, 8.312, 17.348], [7.121, 7.562, 19.312], [10.224, 6.188, 17.983], [5.421, 2.306, 23.448], [6.019, 0.882, 19.102], [1.924, 7.554, 23.437], [0.364, 7.557, 19.316], [5.426, 7.557, 23.44], [3.675, 6.261, 23.068], [4.314, 2.957, 15.847], [3.672, 4.788, 21.68], [8.924, 10.36, 23.5], [8.928, 2.304, 23.448], [1.623, 10.106, 17.595], [-0.054, 8.936, 17.765], [5.39, 10.848, 17.297], [1.923, 2.302, 23.45], [9.006, 9.508, 16.405], [5.423, 5.116, 23.494], [3.476, 1.627, 19.479], [4.592, 6.767, 18.312], [0.068, 3.552, 17.481], [1.924, 3.671, 21.975], [0.176, 7.513, 21.484], [3.676, 7.514, 21.484], [1.928, 10.359, 23.495], [7.076, 5.761, 18.596], [8.928, 7.555, 23.442], [8.988, 1.544, 18.64], [1.732, 9.02, 19.832], [0.176, 2.261, 21.493], [2.157, 6.492, 19.44], [5.504, 8.659, 19.865], [8.924, 3.673, 21.974], [3.563, 8.171, 19.204], [3.673, 2.262, 21.492], [5.429, 8.925, 21.966], [8.919, 8.26, 19.833], [3.678, 1.009, 23.075], [3.68, 10.041, 21.681], [8.914, 3.649, 19.943], [7.216, 2.46, 19.374], [0.176, 4.788, 21.682], [1.499, 9.202, 13.64], [9.753, 7.112, 15.379], [3.694, 4.933, 19.14], [1.666, 5.706, 15.716], [0.94, 10.692, 14.532], [9.72, 9.734, 14.558], [5.168, 4.432, 13.156], [3.686, 6.788, 16.198], [10.196, 7.99, 13.302], [2.346, 10.76, 15.789], [3.687, 10.248, 18.52], [8.896, 2.426, 16.563], [6.932, 0.708, 14.163], [7.573, 10.976, 16.447], [8.616, 2.15, 14.306], [2.18, 3.86, 9.575], [10.259, 5.539, 16.278], [5.121, 8.988, 16.44], [4.308, 4.671, 16.996], [1.55, 1.134, 18.954], [3.073, 3.225, 14.393], [6.028, 6.675, 15.758]]}, "notes_on_the_results": {"known_limit": "Where our DFT code holds a lanthanide's 4f shell in the core, it uses pslibrary's PAW files with an added f projector. That projector was set by agreement with VASP, so a repeat in VASP isn't wholly independent. "}, "run_times": ["melt and quench of 2 cells with the learned potential PET-MAD, 64 runs (166 atoms): 2,017 to 4,886 s each on 4 vCPUs (AMD EPYC, Intel Xeon).", "r²SCAN relaxation in our DFT code, 128 runs (166 atoms): 128 to 1,450 s each on 16 vCPUs (AMD EPYC, Intel Xeon).", "HSE06 single point in our DFT code, 4 runs (166 atoms): 413 to 630 s each on 16 vCPUs (AMD EPYC)."]}